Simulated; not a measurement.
{"formula": "CsAlGeO4", "space_group": "Imm2", "property": "orbital make-up of the electronic states", "method": {"name": "r²SCAN, with Löwdin's projections of the states", "program": "our DFT code", "known_error": "In our tests on 61 crystals, our DFT code and VASP agreed within 0.05 eV on a centre and 1 point on a share nine times in ten, but another choice of orbitals often changes a share by 10 to 60% of itself, and typically moves a centre by 0.1 eV, or by 0.3 for an early metal's d and 0.7 for a metal's p."}, "notes": ["Our DFT code projects the states on free atoms' orbitals, made orthogonal by Löwdin's method, and our own script averages over energy, so counts and shares are approximate.", "A shell's centre is the mean energy of the middle 80% of its filled states, over all its element's atoms, and its marks are the means around their 10% and 90% points. Its count includes its share of the bonds, so a formally empty shell has one too.", "What a shell has below the lowest energy that is counted, as in the 2s bands of N, O and F, is left out, so its count can be short.", "Energies are from the valence-band top, and states are counted down to −12 eV, or −17 for Cs 5p and Ge 4s. A shell may have gaps between its marks, so its centre is a mean and needn't be a level. Weight in a distant band can pull a mark far out, and the centre too.", "The shares of the highest filled and the lowest empty state are means over any states that are degenerate with them. Those within 0.3 eV can differ, since a flatter band nearby can outweigh that state.", "The empty d shell of Cs isn't projected on, so the other atoms' shares take in part of that weight.", "These states are calculated without spin–orbit coupling, which would split Cs 5p.", "The remaining notes are on the crystal's structure and ground state.", "The gap in r²SCAN is typically 20 to 30% too narrow, by our tests."], "caution": "Some of these results are doubtful; see the notes after them.", "structure": {"cell": {"a": 5.62, "b": 8.86, "c": 9.699}, "sites": [["Cs", "2a", 0, 0, 0], ["Cs", "2b", 0, 0.5, 0.0973], ["Al", "4d", 0, 0.193, 0.3859], ["Ge", "4d", 0, 0.3089, 0.7212], ["O", "2a", 0, 0, 0.4043], ["O", "2b", 0, 0.5, 0.7653], ["O", "4d", 0, 0.2877, 0.5447], ["O", "8e", 0.2472, 0.2687, 0.2959]], "relaxed_in": "r²SCAN", "starting_structure": "a calculated one, made by putting other elements into a structure from the Materials Project or the Crystallography Open Database and relaxing it with the learned potential PET-OMat"}, "values": {"filled_shells": {"Cs 5p": {"electrons_per_atom": 5.9, "centre_eV": -6.16, "lower_mark_eV": -6.4, "upper_mark_eV": -5.5}, "Al 3p": {"electrons_per_atom": 0.7, "centre_eV": -2.97, "lower_mark_eV": -6.0, "upper_mark_eV": -0.9}, "Ge 4s": {"electrons_per_atom": 0.5, "centre_eV": -7.28, "lower_mark_eV": -8.1, "upper_mark_eV": -5.4}, "Ge 4p": {"electrons_per_atom": 1.0, "centre_eV": -3.95, "lower_mark_eV": -5.9, "upper_mark_eV": -1.8}, "O 2p": {"electrons_per_atom": 5.2, "centre_eV": -1.91, "lower_mark_eV": -5.3, "upper_mark_eV": -0.3}}, "shares_within_0.3_eV_of_the_valence_band_top_percent": {"O 2p": 96, "Al 3p": 2, "the rest": 2}, "shares_within_0.3_eV_of_the_conduction_band_bottom_percent": {"Ge 4s": 12, "O 2p": 7, "Al 3p": 1, "the rest": 79}, "shares_of_the_highest_filled_state_percent": {"O 2p": 97, "Al 3p": 1, "the rest": 2}, "shares_of_the_lowest_empty_state_percent": {"Ge 4s": 12, "O 2p": 5, "the rest": 83}}, "ground_state": {"method": "r²SCAN", "program": "our DFT code", "energy_above_hull_meV_per_atom": 21, "magnetic_order": "none"}, "notes_on_the_results": {"notes": ["The highest energy at which Cs 5p holds most of the states is −5.84 eV, and the next band begins 0.45 eV above that.", "The rest of the states lies in shells that aren't named, such as most elements' outer s, or in no orbital, as between the atoms. At the conduction-band bottom it is so large that the named shells are a poor description. Most metals' empty p shells aren't projected on, so their neighbours' counts and shares take in part of that weight.", "The remaining notes are on the crystal's structure and ground state.", "The crystal lies 21 meV per atom above another structure of this formula, one built by analogy with a form of CsAlSiO₄, in space group Pna2_1."]}, "run_times": {"this_property": ["Our DFT code, r²SCAN single point with density of states (14 atoms, 5×5×5 k-mesh, 12×12×12 k-mesh for the density of states): 41 s on 16 vCPUs (AMD EPYC)."]}}